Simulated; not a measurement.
{"formula": "Ag2Zn", "space_group": "I4/mmm", "property": "Bader charges", "method": {"name": "r²SCAN, with Bader's analysis of the density", "program": "our DFT code", "known_error": "In our tests on over 100 crystals, our DFT code's and VASP's mean charges of an element differed by 0.01 e in the median, and by about 0.3 e at most, in perchlorates, where our DFT code's match a calculation with all the electrons."}, "notes": ["A Bader charge is not an oxidation state: in a salt it's usually smaller, and in an alloy it also counts how the atoms share the space.", "Our own script averages the atoms' charges, and gives any maximum of the density on a bond between two like atoms of a non-metal or metalloid to those atoms.", "Electrons between the atoms, as in an electride, count as an atom's unless the density has a maximum there."], "values": {"mean_charges_e": {"Ag": -0.14, "Zn": 0.28}, "mean_basin_volumes_Å3": {"Ag": 17.5, "Zn": 13.3}}, "structure": {"cell": {"a": 2.921, "c": 11.344}, "sites": [["Ag", "4e", 0, 0, 0.3412], ["Zn", "2a", 0, 0, 0]], "relaxed_in": "r²SCAN", "starting_structure": "a calculated one from the Alexandria database"}, "ground_state": {"method": "r²SCAN", "program": "our DFT code", "energy_above_hull_meV_per_atom": 13, "magnetic_order": "none"}, "notes_on_the_results": {"notes": ["The remaining notes are on the crystal's structure and ground state.", "The crystal's relaxation began in space group Cmcm with 6 atoms in the primitive cell, and ended within 0.03 Å of the higher symmetry of space group I4/mmm.", "The crystal lies 13 meV per atom above another structure of this formula, one from Alexandria in space group P-62m."]}, "run_times": {"this_property": ["Our DFT code, r²SCAN single point with Bader charges (3 atoms, 4,096 k-points): 19 s on 4 vCPUs (Intel Xeon)."]}}